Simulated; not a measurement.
{"formula": "BaAuIn2Si", "space_group": "I4mm", "property": "Mössbauer parameters", "of": {"nucleus": "197Au"}, "method": {"name": "r²SCAN", "program": "dft", "known_error": "Those of linear gold(I) were 11 to 38% too small, and those of square-planar gold(III) up to 1.9 mm/s off, most of all where the measured one is near zero."}, "notes": ["Spin–orbit coupling is left out, which can move the gradients at and beside Au and In. In our tests it moved some heavy elements' by next to nothing, and Bi's in Bi₂Se₃ by over half.", "The line was fitted to shifts from −1.47 to +2.45 mm/s, so one outside that range may be further off."], "structure": {"cell": {"a": 4.675, "c": 11.548}, "sites": [["Ba", "2a", 0, 0, 0], ["Au", "2a", 0, 0, 0.3857], ["In", "4b", 0, 0.5, 0.2462], ["Si", "2a", 0, 0, 0.599]], "relaxed_in": "r²SCAN", "starting_structure": "a guess, made by putting other elements into another crystal's structure, and relaxing or resizing it with learned potentials"}, "values": {"sites": {"Au": {"isomer_shift_mm_per_s": null, "quadrupole_splitting_mm_per_s": -1.64, "Vzz_1e21_V_per_m2": -15.5, "asymmetry": 0, "Vzz_axis": "along c (towards a neighbouring Si)"}}}, "ground_state": {"method": "r²SCAN", "program": "dft", "energy_above_hull_meV_per_atom": 20, "magnetic_order": "none"}, "notes_on_the_results": {"notes": ["The parameters are for atoms at rest. Velocities are for the γ ray of 77.3 keV. The splitting has the sign of eQVzz, for the ground level's tabulated quadrupole moment Q of +547 mb (Stone, IAEA, INDC(NDS)-0833, 2021).", "At Au the isomer shift comes out as +3.51 mm/s.", "By Löwdin's projections in the DFT code, Au's d orbitals hold 9.60 electrons, and dxy + dx²−y² − (dxz + dyz)/2 − dz² is +0.04, with z along the axis of Vzz. These counts move charge from anions to cations, so they compare only between sites with like neighbours, and to about 0.03 electron. A positive imbalance makes Vzz more positive, but uneven p orbitals, which aren't counted, often outweigh it.", "The isomer shift is against a source in Pt, from the density at the nucleus by a straight line that is fitted to the measured shifts of 12 sites. It misses those by nearly a fifth of their range, so the shift isn't given as a value."]}, "run_times": {"this_property": ["r²SCAN single point with electric field gradients (5 atoms, 3,087 k-points): 69 s on 4 vCPUs (Intel Xeon).", "r²SCAN single point with electric field gradients on a coarser k-mesh as a check (5 atoms, 1,600 k-points): 26 s on 4 vCPUs (Intel Xeon).", "r²SCAN single point (5 atoms, 864 k-points): 24 s on 4 vCPUs (AMD EPYC).", "Together these used 7.9 vCPU-minutes."]}}